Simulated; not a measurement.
{"formula": "Li4AlCrO6", "space_group": "C2", "property": "effective masses", "method": {"name": "r²SCAN+U without spin–orbit coupling or phonons, as the bare bands' conductivity masses, averaged over each edge's carriers at 300 K", "program": "The DFT code and BoltzTraP2 26.3.1"}, "notes": ["A carrier's mass is the harmonic mean over directions.", "The distance to the next band is the least at one k-point, among the states within 0.1 eV of the edge.", "A density-of-states mass is that of one band with both spins which would hold as many carriers.", "The moments are held in their order, which a real crystal may have lost at 300 K. Another order, even of nearly the same energy, can halve or double a heavy mass.", "These masses can depend strongly on the U, and with the same U two codes differed by a quarter in one of our tests. Real carriers in such a crystal may hop as small polarons, which are left out.", "Coordinates of k are in the reciprocal axes of the conventional cell.", "The remaining notes are on the crystal's structure and ground state.", "r²SCAN+U can choose the wrong magnetic order, or give one to a crystal that really has none."], "caution": "Some of these results are doubtful; see the notes after them.", "values": {"electron_mass_mₑ": 7.7, "electron_masses_by_direction_mₑ": {"at 3° from a": 4.6, "along b": 10, "at 3° from the normal to the ab plane": 13}, "electron_density_of_states_mass_mₑ": 7.6, "effective_density_of_conduction_states_at_300_K_per_cm3": 5.3e+20, "conduction_bottom_at": "zone-boundary point k = (0.5, 0.5, −0.5)", "distance_to_the_next_conduction_band_of_its_spin_eV": 0.05, "distance_to_the_conduction_bottom_of_the_other_spin_eV": 1.0, "hole_mass_mₑ": 3.2, "hole_masses_by_direction_mₑ": {"at 2° from a": 2.3, "at 2° from the normal to the ab plane": 3.6, "along b": 4.4}, "hole_density_of_states_mass_mₑ": 3.0, "effective_density_of_valence_states_at_300_K_per_cm3": 1.3e+20, "valence_top_at": "near k = (0.31, 1, −0.39)", "distance_to_the_next_valence_band_of_its_spin_eV": 0.77, "distance_to_the_valence_top_of_the_other_spin_eV": 0.68}, "structure": {"cell": {"a": 4.901, "b": 8.452, "c": 4.999, "beta": 109.59}, "sites": [["Li", "2a", 0, 0, 0], ["Li", "2a", 0, 0.3204, 0], ["Li", "2a", 0, 0.6706, 0], ["Li", "2b", 0, 0.163, 0.5], ["Al", "2b", 0, 0.4958, 0.5], ["Cr", "2b", 0, 0.8312, 0.5], ["O", "4c", 0.2128, 0.6631, 0.7257], ["O", "4c", 0.2415, 0.8419, 0.2792], ["O", "4c", 0.2466, 0.4795, 0.2788]], "relaxed_in": "r²SCAN+U (U = 1 eV on Cr)", "starting_structure": "a calculated one from the Open Quantum Materials Database"}, "ground_state": {"method": "r²SCAN+U", "program": "dft", "energy_above_hull_meV_per_atom": 68, "magnetic_order": "ferromagnetic"}, "notes_on_the_results": {"notes": ["The gap of these bands, 0.53 eV, is well under HSE06's, 1.98, but HSE06 can overstate the gaps of such compounds, so either may be the nearer.", "The real crystal may be a metal, without these band edges.", "The remaining notes are on the crystal's structure and ground state.", "In our tests on oxides of tetravalent or pentavalent Cr, so narrow a gap in r²SCAN with a U was typically a quarter of HSE06's. So it may be several times too narrow, though the only one that we could set against measurement was too wide."], "on_the_method": {"known_error": "We have no test on magnets or on bands as narrow as its electrons' and holes', whose masses depend strongly on the functional and the U, and whose real carriers often hop as small polarons."}}, "run_times": {"this_property": ["r²SCAN+U single point with band energies, 6 runs (12 atoms, 8×8×8 k-mesh, spin-polarised): from 16 s (bands at 1 k-point) to 43 s (bands at 159 k-points) on 16 vCPUs (Intel Xeon), summing to 2.8 min.", "BoltzTraP2, band interpolation and Boltzmann transport (12 atoms, 3 bands, 433 irreducible k-points): 15 s on 4 vCPUs (AMD EPYC).", "Together these used 46 vCPU-minutes."]}}